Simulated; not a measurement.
{"title": "Na dissolved in RuTi", "series": ["Guests in RuTi, on the Ru site", "Guests in RuTi, on the Ti site", "Na in intermetallic compounds, on a host atom's site"], "method": "Plane-wave PAW DFT in our DFT code, in a neutral periodic cell of the ideal crystal, of fixed size, at 0 K, with no zero-point energy or spin–orbit coupling. The learned potential PET-OMat-S 1.0 proposed starting structures, and gives none of the values. r²SCAN relaxed them with quicker settings: a 2×2×2 k-mesh, a smearing of 0.2 eV, coarser grids, larger cores for a host's late metals, and plane waves that fade out around 390 eV. r²SCAN's energies are single points at those structures, on a 5×5×5 mesh (interpolated from a coarser one) with that cutoff at 450 eV and a search for lower electronic and magnetic states, and are extrapolated from a smearing of 0.1 eV to none. PBEsol, RPBE and optB86b-vdW gave single points on the coarse mesh, with spin only where r²SCAN has moments and with those structures stretched to each one's own lattice, and take r²SCAN's correction for the mesh.", "definitions": "A solution energy is that of putting one guest atom in the crystal, and is positive where that costs energy. The guest comes from body-centred cubic Na. A removed host atom goes to a reservoir at either of two limits. Each is where the host meets that pure element (hexagonal close-packed Ru; hexagonal close-packed Ti) or, if that comes first, where the other element's vacancies cost nothing. Each method has its own limits, which are named as in r²SCAN. These are outer bounds, which ignore antisites, the host's other compounds and any that the guest would form. A relaxation volume is by how much the defect would swell a free crystal, from the cell's pressure. The strain energy is roughly what that swelling would take off the solution energy, and hasn't been taken off. A route's highest saddle includes the making of any vacancy, and so is its activation energy in equilibrium, along its easiest direction. Routes and sites that aren't listed aren't compared, and may be lower.", "known_errors": "These solution energies haven't been checked against measurements. In compounds, activation energies were on average 51% off the measured ones, and 9 of 10 were too high. That misses our mark for the values. In tests, a final mesh 1.6 times as dense moved 9 solution energies by 0.03 eV on average (0.9% of their size, and 0.06 eV at most). Cells of twice the size moved 15 solution energies by 0.05 eV on average (1.4% of their size, and 0.19 eV at most). VASP in our DFT code's place moved 9 solution energies by 0.01 eV on average (0.3% of their size, and 0.03 eV at most).", "doubts": ["Some of these results are doubtful; see the notes after them."], "host": {"name": "RuTi", "structure": "CsCl type", "space_group": "Pm-3m (221)", "r²SCAN lattice constants, Å": [3.066, 3.066, 3.066], "r²SCAN bulk modulus, GPa": 229, "supercell": "108 sites, at least 13.01 Å from their images", "formation energy, eV per atom": {"r²SCAN": -0.85, "PBEsol": -0.75, "RPBE": -0.74, "optB86b-vdW": -0.76}, "r²SCAN mean Bader charges, e": {"Ru": -1.45, "Ti": 1.45}, "r²SCAN chemical potentials, in eV from the pure elements'": {"Ru-rich": {"Ru": 0.0, "Ti": -1.7}, "Ti-rich": {"Ru": -1.7, "Ti": 0.0}}}, "sites": {"on the Ru site": {"solution energy, eV": {"against pure Ru": {"r²SCAN": 4.28, "PBEsol": 4.12, "RPBE": 4.05, "optB86b-vdW": 4.02}, "Ru-rich": {"r²SCAN": 4.28, "PBEsol": 4.12, "RPBE": 4.05, "optB86b-vdW": 4.02}, "Ti-rich": {"r²SCAN": 2.58, "PBEsol": 2.61, "RPBE": 2.57, "optB86b-vdW": 2.49}}, "agreement": "r²SCAN, PBEsol, RPBE and optB86b-vdW put its value against pure Ru from 4.02 to 4.28 eV, a spread of 6% of r²SCAN's value.", "in r²SCAN": {"guest's nearest atoms' distances, Å": {"Ti": [2.69, 2.69, 2.69, 2.69, 2.69, 2.69, 2.69, 2.69], "Ru": [3.07, 3.08, 3.08, 3.08, 3.08, 3.08]}, "guest's Bader charge, e": 0.68, "guest's Bader volume, Å³": 6.6, "guest's moment, μB": 0.0, "relaxation volume, Å³": 5.1, "those distances in the perfect crystal, Å": {"Ti": [2.66, 2.66, 2.66, 2.66, 2.66, 2.66, 2.66, 2.66], "Ru": [3.07, 3.07, 3.07, 3.07, 3.07, 3.07]}, "guest's distance from the site, Å": 0.0, "largest move of a host atom, Å": 0.04, "strain energy of the fixed cell, eV": 0.01, "atoms around the guest (x y z from it, Å)": "Ti 1.56 -1.55 1.55; Ti -1.56 -1.56 1.55; Ti -1.56 1.56 1.55; Ti -1.56 -1.56 -1.56; Ti 1.56 -1.56 -1.56; Ti -1.56 1.56 -1.56; Ti 1.56 1.56 -1.56; Ti 1.56 1.56 1.55; Ru 0.00 0.00 3.07; Ru 0.00 0.00 -3.08; Ru 0.00 -3.08 0.00; Ru -3.08 0.00 0.00; Ru 3.08 0.00 0.00; Ru 0.00 3.08 0.00"}}, "on the Ti site": {"solution energy, eV": {"against pure Ti": {"r²SCAN": 3.56, "PBEsol": 3.51, "RPBE": 3.4, "optB86b-vdW": 3.25}, "Ru-rich": {"r²SCAN": 1.86, "PBEsol": 2.0, "RPBE": 1.92, "optB86b-vdW": 1.72}, "Ti-rich": {"r²SCAN": 3.56, "PBEsol": 3.51, "RPBE": 3.4, "optB86b-vdW": 3.25}}, "agreement": "r²SCAN, PBEsol, RPBE and optB86b-vdW put its value against pure Ti from 3.25 to 3.56 eV, a spread of 9% of r²SCAN's value.", "in r²SCAN": {"guest's nearest atoms' distances, Å": {"Ru": [2.73, 2.73, 2.73, 2.73, 2.73, 2.73, 2.73, 2.73], "Ti": [3.03, 3.03, 3.03, 3.03, 3.03, 3.03]}, "guest's Bader charge, e": 0.72, "guest's Bader volume, Å³": 6.3, "guest's moment, μB": 0.0, "relaxation volume, Å³": 1.5, "those distances in the perfect crystal, Å": {"Ru": [2.66, 2.66, 2.66, 2.66, 2.66, 2.66, 2.66, 2.66], "Ti": [3.07, 3.07, 3.07, 3.07, 3.07, 3.07]}, "guest's distance from the site, Å": 0.0, "largest move of a host atom, Å": 0.07, "strain energy of the fixed cell, eV": 0.0, "atoms around the guest (x y z from it, Å)": "Ru 1.57 -1.57 1.57; Ru -1.57 -1.57 1.57; Ru 1.57 -1.57 -1.57; Ru -1.57 1.58 1.57; Ru -1.57 -1.57 -1.57; Ru 1.57 1.58 -1.57; Ru 1.57 1.58 1.57; Ru -1.58 1.58 -1.57; Ti 0.00 -3.03 0.00; Ti 3.03 0.00 0.00; Ti -3.03 0.00 0.00; Ti 0.00 0.00 3.03; Ti 0.00 3.03 0.00; Ti 0.00 0.00 -3.03"}}}, "compared": {"Ru-rich": {"lowest of these sites": {"r²SCAN": "Ti site", "PBEsol": "Ti site", "RPBE": "Ti site", "optB86b-vdW": "Ti site"}, "each route's highest saddle over the guest on its lowest site, eV": {"by Ru vacancies": {"r²SCAN": 9.35, "PBEsol": 8.76, "RPBE": 8.33, "optB86b-vdW": 8.81}, "by Ti vacancies": {"r²SCAN": 5.01, "PBEsol": 5.22, "RPBE": 4.61, "optB86b-vdW": 4.9}}, "lowest of these routes": {"r²SCAN": "by Ti vacancies", "PBEsol": "by Ti vacancies", "RPBE": "by Ti vacancies", "optB86b-vdW": "by Ti vacancies"}}, "Ti-rich": {"lowest of these sites": {"r²SCAN": "Ru site", "PBEsol": "Ru site", "RPBE": "Ru site", "optB86b-vdW": "Ru site"}, "each route's highest saddle over the guest on its lowest site, eV": {"by Ru vacancies": {"r²SCAN": 5.24, "PBEsol": 5.13, "RPBE": 4.72, "optB86b-vdW": 4.98}, "by Ti vacancies": {"r²SCAN": 7.69, "PBEsol": 7.63, "RPBE": 6.91, "optB86b-vdW": 7.18}}, "lowest of these routes": {"r²SCAN": "by Ru vacancies", "PBEsol": "by Ru vacancies", "RPBE": "by Ru vacancies", "optB86b-vdW": "by Ru vacancies"}}}, "notes_on_the_results": {"doubts": ["In r²SCAN the guest and a vacancy on the Ti sites still repel by 0.37 eV when 5.31 Å apart. If that comes from the cell's size, that site's solution, binding and activation energies are off by up to as much.", "The route by Ru vacancies has doubts, which its own record lists.", "The route by Ti vacancies has doubts, which its own record lists."]}, "run_times": ["r²SCAN relaxation of the perfect supercell, in our DFT code (108 atoms): 68 s on 16 vCPUs (AMD EPYC).", "r²SCAN single points at the full cutoff, on the fine mesh with a search for lower electronic states, and on the coarse mesh, in our DFT code (108 atoms): 961 s on 16 vCPUs (AMD EPYC).", "single points in PBEsol, RPBE, optB86b-vdW, in our DFT code (108 atoms): 217 s on 8 vCPUs (AMD EPYC).", "relaxations of a reference crystal or molecule in each functional, in our DFT code, 8 runs (2 atoms): 6 to 15 s each on 8 vCPUs (AMD EPYC).", "a search for single sites' forms with the learned potential PET-OMat-S 1.0, which only proposes structures, 2 runs (108 atoms): 39 to 41 s each on 4 vCPUs (AMD EPYC).", "r²SCAN relaxations of one site, in our DFT code, 2 runs (108 atoms): 117 to 195 s each on 8 vCPUs (AMD EPYC 9755, Intel Xeon Platinum 8488C).", "r²SCAN single points at the full cutoff, on the fine mesh with a search for lower electronic states, and on the coarse mesh, in our DFT code, 2 runs (108 atoms): 43 s each on one H100.", "single points in PBEsol, RPBE, optB86b-vdW, in our DFT code, 2 runs (108 atoms): 11 to 13 s each on one H100."]}